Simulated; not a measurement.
{"formula": "NpAmO5", "space_group": "C2/c", "property": "magnetic ground state among collinear orders", "method": {"name": "r²SCAN", "program": "dft", "known_error": "On compounds of Ce, Yb and the actinides in our tests, it told rightly whether a magnet has a net moment or is an antiferromagnet in 29 of 41, and gave moments to 30 of 43 that have no magnetic order."}, "notes": ["The moments are spins alone, and a site's is that within a sphere whose radius is about 0.4 of its atom's shortest bond.", "The values with spin–orbit coupling rest on a further run, with no atom moved and the spins started along c. All the others leave it out. A small change in an actinide's spin doesn't show that the coupling matters little.", "Nearly all the compounds of Am from which the hull is built are copies of like elements' compounds, so a missing competing phase is likelier than usual.", "A partly filled 5f shell has several states in r²SCAN, and a calculation can end in one that is up to 0.1 eV per atom above the lowest, with another gap and another ranking of the magnetic orders. In our tests against measurement, r²SCAN bound trivalent americium too weakly, by about 0.8 eV for each Am atom, and tetravalent by 0.4. So it can make americium divalent where it really isn't.", "The moments on neptunium and americium are the spins alone, without the orbital moment, which opposes the spin and is usually as large or larger. The real moments on neptunium and americium, and their order, may be quite different, or they may vanish.", "The fillings of the 5f orbitals in these states weren't compared, so some of the difference between them may not be a coupling of the spins.", "The ground state's two gaps alone don't show whether spin–orbit coupling has inverted the bands.", "With spin–orbit coupling a gap in r²SCAN is usually too narrow, unless the bands are inverted, so it needn't be nearer the real one than the gap without."], "caution": "Some of these results are doubtful; see the notes after them.", "structure": {"cell": {"a": 9.133, "b": 6.594, "c": 8.007, "beta": 116.02}, "sites": [["Np", "4a", 0, 0, 0], ["Am", "4e", 0, 0.4656, 0.25], ["O", "4e", 0, 0.1018, 0.25], ["O", "8f", 0.009, 0.3059, 0.9668], ["O", "8f", 0.2416, 0.0186, 0.625]], "relaxed_in": "r²SCAN", "starting_structure": "a guess, made by putting other elements into another crystal's structure, with its cell estimated from like compounds, by learned potentials and a fit to DFT's volumes"}, "values": {"magnetic_order": "ferrimagnetic", "kind_of_order_is_decided_in_this_method": false, "net_moment_μB_per_formula_unit": 4.0, "magnetisation_T": 0.43, "site_moments_μB": {"Np": -0.95, "Am": 4.58}, "with_spin_orbit": {"sizes_of_spin_moments_μB": {"Np": 0.86, "Am": 4.37}, "net_spin_moment_μB_per_formula_unit": 3.89}, "without_it_on_the_same_k_points": {"sizes_of_spin_moments_μB": {"Np": 0.95, "Am": 4.58}, "net_spin_moment_μB_per_formula_unit": 4.0}, "list_of_orders": [{"order": "the ground state's order (spins opposed in all of the Am–Np pairs at 3.66 Å, none of the Np–Np pairs at 4.00 Å, all of the Am–Np pairs at 4.06 Å and all at 4.11 Å)", "energy_meV_per_magnetic_atom": -23}, {"order": "spins opposed in half of the Am–Np pairs at 3.66 Å, all of the Np–Np pairs at 4.00 Å, half of the Am–Np pairs at 4.06 Å and all at 4.11 Å", "energy_meV_per_magnetic_atom": -22}, {"order": "spins opposed in none of the Am–Np pairs at 3.66 Å, none of the Np–Np pairs at 4.00 Å, none of the Am–Np pairs at 4.06 Å and all at 4.11 Å", "energy_meV_per_magnetic_atom": -21}, {"order": "parallel spins", "energy_meV_per_magnetic_atom": 0}]}, "ground_state": {"method": "r²SCAN", "program": "dft", "energy_above_hull_meV_per_atom": 59}, "notes_on_the_results": {"notes": ["By their coarse meshes of k-points, the list's energies can be several meV off.", "The magnetic order is undecided, since the lowest states are too close to rank with confidence. One of them has opposed spins and no net moment, and the values are for another. Spins are opposed in all of the Am–Np pairs at 3.66 Å and in none of the Np–Np pairs at 4.00 Å. The pairs that O bridges at over 140° are Np–O–Np at 4.00 Å (143°), all parallel; and Am–O–Np at 4.11 Å (178°), all opposed.", "This is the lowest state found from 17 collinear starts. The list's distances and energies, per Np or Am atom, are from rougher runs with fewer k-points, on the structure relaxed from parallel spins. With the two compared states relaxed and with the full k-points, this state lies 24 meV per Np or Am atom below parallel spins. In rougher runs, whose k-points may differ, another magnetic order lies only 1.4 meV per Np or Am atom above the one that is given, and has a gap in r²SCAN that is about 0.4 eV wider. The list leaves out further states, from −18.7 up.", "r²SCAN puts the filled 5f levels of neptunium and americium too high and the empty ones too low, so the real gap may be much wider than r²SCAN's, as it was by 1.5 to 2 eV in our tests of three dioxides."]}}